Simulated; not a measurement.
{"formula": "Ba4MnSn3O12", "space_group": "Im-3m", "property": "magnetic ordering temperature, exchange couplings and magnons", "method": {"name": "r²SCAN+U (U = 1.7 eV on Mn) fit to collinear orders' energies, with a classical Monte Carlo", "program": "The DFT code and UppASD 6.0.2", "known_error": "On oxides and fluorides with a U it was mostly too low, and came within a quarter of the measured ordering temperature for 7 of 9 in our first test but only 1 of 11 in a second, where it gave 0.1 to 2 times the measured one, and it was far too high for a ferromagnetic iodide."}, "notes": ["These values belong to the calculated collinear order, which may well not be the real one, and another order would have others.", "The couplings are from the energies of collinear orders, with the relaxed crystal held. 4 runs were made, in cells of up to 40 atoms. The k-meshes have 18 to 27 points.", "They are fitted to E = −Σ J e·e over pairs of unit vectors, so a positive J favours parallel spins. There are 2 couplings, out to 8.2 Å, which take in those of longer bonds. They have as many terms as there are energies, so nothing tests the fit.", "The model leaves out anisotropy, which can hold a collinear order against a small gain.", "The Curie–Weiss temperature is much rougher than an ordering temperature, and can have the wrong sign where couplings compete.", "A coupling's neighbours are the number of such pairs that an atom of its first site has, on average.", "With the same couplings, quantum spins S would have mean-field and Curie–Weiss temperatures (S + 1)/S times as large as these classical ones.", "With a U the couplings and magnons may still be too strong. Classical spins order too low, which can hide that in the temperature.", "The values leave out spin–orbit coupling.", "The remaining notes are on the crystal's structure and ground state.", "In our tests on oxides, the gap in r²SCAN with a U missed measured ones by 0.5 eV on average, and was about as often too wide as too narrow.", "r²SCAN+U can choose the wrong magnetic order, or give one to a crystal that really has none."], "caution": "Some of these results are doubtful; see the notes after them.", "values": {"curie_temperature_K": null, "mean_field_temperature_K": null, "curie_weiss_temperature_K": 1.1, "model_keeps_the_order": false, "magnon_bandwidth_meV": null, "mean_spins_with_what_they_induce_μB": {"Mn": 3.0}, "chief_couplings": [{"pair": "Mn–Mn", "distance_Å": 7.06, "neighbours": 8, "J_meV": 0.15}, {"pair": "Mn–Mn", "distance_Å": 8.15, "neighbours": 6, "J_meV": -0.15}]}, "structure": {"cell": {"a": 8.154}, "sites": [["Ba", "8c", 0.25, 0.25, 0.25], ["Mn", "2a", 0, 0, 0], ["Sn", "6b", 0, 0.5, 0.5], ["O", "12d", 0.25, 0, 0.5], ["O", "12e", 0.2413, 0, 0]], "relaxed_in": "r²SCAN+U (U = 1.7 eV on Mn)", "starting_structure": "a calculated one from the Alexandria database"}, "ground_state": {"method": "r²SCAN+U", "program": "dft", "energy_above_hull_meV_per_atom": 41, "magnetic_order": "ferromagnetic", "kind_of_order_is_decided_in_this_method": false}, "notes_on_the_results": {"notes": ["All of one atom's couplings add up to: Mn +0.28 meV.", "Cooled in UppASD, the model ends in another collinear order, 0.30 meV per spin below this order. That gain is 67.9% of the cooled state's energy. In that state the Mn–Mn pairs at 7.06 Å that are parallel in this order have a mean cosine of 0.00, and the Mn–Mn pairs at 8.15 Å that are parallel in this order have a mean cosine of −1.00.", "In a classical Monte Carlo (UppASD) the cooled state orders at 2.3 K, against 3.4 K in mean field. Since that state isn't the collinear order that was calculated, neither of its temperatures is given as a value. The order's stiffness depends on distant couplings, which stand in for all longer ones, so the Monte Carlo's figure is rough.", "The remaining notes are on the crystal's structure and ground state.", "The magnetic order is undecided, since the lowest states are too close to rank with confidence. The spins lie 7.1 Å or more apart and hardly couple, so they would be paramagnetic at all but the lowest temperatures.", "The gap depends on the order: in r²SCAN+U and on the same k-points, another state, with opposed spins and no net moment, has a gap that is 0.14 eV wider."]}, "run_times": {"this_property": ["r²SCAN+U single point, 2 runs (40 atoms, 18 k-points, spin-polarised): 13 to 15 s each on 16 vCPUs (AMD EPYC).", "r²SCAN+U single point, 2 runs (40 atoms, 3×3×3 k-mesh, spin-polarised): 23 to 27 s each on 4 vCPUs (AMD EPYC).", "UppASD, classical Heisenberg Monte Carlo temperature scan with the model's ground state (1 spin and 7 couplings per cell, supercells of some thousands of spins): 19 s on 16 vCPUs (Intel Xeon).", "Together these used 16 vCPU-minutes."]}}